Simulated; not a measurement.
{"formula": "CrCoNi14", "space_group": "Amm2", "property": "plasma frequency and Fermi velocity", "method": {"name": "r²SCAN", "program": "The DFT code and BoltzTraP2 26.3.1", "known_error": "In our tests on 28 metals, its plasma frequencies missed the measured ones by 13% in the median and were mostly too high, most of all in the magnets Fe and FeSn, at 1.7 and 2.6 times the measured."}, "notes": ["BoltzTraP2 interpolated the bands from 1379 irreducible k-points. The sums over the Fermi surface are at 300 K, without spin–orbit coupling. The plasma frequency is Drude's, unscreened. All electrons are taken to have one mean free path λ, which isn't calculated. Correlations that make electrons heavier are left out.", "These are the figures of the magnetic order that is given, and can change much with that order.", "The remaining notes are on the crystal's structure and ground state.", "r²SCAN puts the magnetic metals Cr, Fe and Co too low in energy beside many of their compounds, so one that has been made can seem unstable, most of all where that element is among its competing phases.", "r²SCAN can give a metal moments that are too large, or that the real one lacks, and can choose the wrong order."], "structure": {"cell": {"a": 8.094, "b": 4.942, "c": 8.562}, "sites": [["Cr", "2a", 0, 0, 0], ["Co", "2a", 0, 0, 0.4994], ["Ni", "2b", 0.5, 0, 0.1693], ["Ni", "2b", 0.5, 0, 0.6685], ["Ni", "4c", 0.2522, 0, 0.8359], ["Ni", "4c", 0.2472, 0, 0.3368], ["Ni", "4d", 0, 0.249, 0.7494], ["Ni", "4e", 0.5, 0.2507, 0.9176], ["Ni", "8f", 0.2513, 0.2509, 0.0859]], "relaxed_in": "r²SCAN", "starting_structure": "a calculated one from the Alexandria database"}, "values": {"plasma_frequency_eV": 3.49, "rms_fermi_velocity_1e5_m_per_s": 2.1, "resistivity_times_mean_free_path_1e-16_ohm_m2": 10.2, "lowest_plasma_frequency_eV": 2.78, "highest_plasma_frequency_eV": 3.82, "resistivity_times_mean_free_path_along_best_axis_1e-16_ohm_m2": 8.34, "resistivity_times_mean_free_path_along_worst_axis_1e-16_ohm_m2": 16.3, "spin_polarisation_of_current_percent": 14}, "ground_state": {"method": "r²SCAN", "program": "dft", "energy_above_hull_meV_per_atom": 49, "magnetic_order": "ferromagnetic"}, "notes_on_the_results": {"notes": ["The plasma frequency is 3.82 eV along c, 3.76 along b and 2.78 along a, with a root mean square of 3.49.", "The resistivity times λ is 8.34 × 10⁻¹⁶ Ω m² along c, 8.96 along b and 16.3 along a, with a harmonic mean of 10.2.", "The mean plasma frequency is 2.63 eV for the majority spin and 2.28 eV for the minority spin, which add in squares. In these sums the two spins have 0.25 and 0.88 states per eV and atom, with root-mean-square velocities of 3.40 and 1.56 × 10⁵ m/s. With one relaxation time, the current's spin polarisation is 14%, in favour of the majority spin."]}, "run_times": {"this_property": ["r²SCAN single point with band energies, 17 runs (16 atoms, 1,296 k-points, spin-polarised): from 67 s (bands at 90 k-points) to 5.2 min (bands at 160 k-points) on 16 vCPUs, summing to 52 min.", "BoltzTraP2, band interpolation and Boltzmann transport, 4 runs (16 atoms): from 8 s (34 bands, 90 irreducible k-points) to 23 s (35 bands, 1,379 irreducible k-points) on 4 vCPUs (AMD EPYC), summing to 55 s.", "Together these used 14 vCPU-hours."]}}